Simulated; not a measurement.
{"molecule": "AlMe(OH)", "what": "The cross section and rate for the ionisation of hydroxo(methyl)aluminium by electrons, with its polarisability, in the gas", "formula": "CH4AlO", "ligands": {"Me": "methyl", "OH": "hydroxo"}, "about": "Each species is calculated as one molecule in vacuum, in its lowest form found. Molecules are chosen to fill series, and some have never been made.", "series": ["The ions of MMe(OH), in the gas", "The ions of Al(OH)X, in the gas", "The ions of AlMeX, in the gas", "The ions of AlMeₙ(OH), in the gas", "The ions of AlMe₂₋ₙ(OH)ₙ, in the gas", "The ions of AlMe(OH)ₙ, in the gas"], "method": {"structure": "The lowest form found of the neutral, a doublet, from starts that the learned potential OrbMol-v2 proposed. It was relaxed in ωB97X-D3(BJ), in PySCF.", "cross_section": "The binary-encounter-Bethe (BEB) model of Kim and Rudd (Phys. Rev. A 50, 3954), a formula with no fitted constant, on the binding and kinetic energies of Hartree–Fock orbitals from PySCF 2.15.1. Those are in def2-TZVP. The level with the largest share (97%) of the orbital that ωB97X-D3(BJ)'s ion lacks is moved to ωB97M-V's vertical ionisation energy, as is any that lies above that, and the others keep Hartree–Fock's energies, which are often too deep. The rates depend strongly on those levels, so they're rougher than the peak. It's the total over all the ions that a collision gives, but leaves out excitation followed by autoionisation. Orbitals of like energies are listed together. Atoms beyond Ne have that basis uncontracted, and SBKJC core potentials, after Huo and Kim (Chem. Phys. Lett. 319, 576). Ionisation from those cores is left out.", "on_G₀W₀'s_levels": "The same sum, on ωB97X-D3(BJ)'s orbitals in that basis, with their binding energies from PySCF's G₀W₀ (density-fitted, by analytic continuation), and with no level moved. Each estimates a band of the photoelectron spectrum, without spin–orbit coupling, though beyond about 20 eV a real band often breaks up into satellites. Levels that DFT puts deeper than 40 eV only keep DFT's energies, and are marked so. A level's make-up is Löwdin's, in the free atoms' orbitals. Each spin has levels of its own, which only roughly stand for the ion's multiplets.", "dipole_and_polarisability": "ωB97M-V without its VV10 term, in PySCF, with all electrons in x2c-TZVPPall and diffuse functions. The polarisability is the electronic part alone, from the dipole in small static fields."}, "checks_against_measurements": ["On 13 measured peak cross sections of main-group molecules (etchants, CO2 and halides of Si, Ga, Ge and Sn), BEB on Hartree–Fock's levels is off by a mean of 1.54 Å² (20.6%), and it misses the limits that were set beforehand (20% in values, 50% in their differences, and 85% of those with the right sign). Its mean signed error is -9.8%, and its largest is 3.71 Å². Its differences between related molecules are 38% off, and 10 of the 11 that are clearly not zero have the right sign. On those 13, BEB on G₀W₀'s levels is off by 22.7%, and misses the limits too. On 7 more (alcohols, oxides of nitrogen and C2H2), which are too few to judge, the two are off by 12.5% and 20.6%, or 16.1% and 19.5% with a rough value for SiMe4.", "The rates, and the cross sections away from the peak, aren't checked.", "On 240 measured photoelectron bands up to 20 eV, of 50 small closed-shell molecules with no metal (matched in order), G₀W₀ is off by a mean of 0.24 eV (1.6%) and at most 1.0 eV, which passes the limit of 3% that was set beforehand. On 58 measured first bands of closed shells, many with heavy atoms, G₀W₀ is off by a mean of 0.15 eV (1.3%) and at most 0.5 eV, which passes the limit of 3% that was set beforehand. Radicals' aren't checked.", "On 16 measured polarisabilities (of hydrides, halides, three metallocenes and OsO4), ωB97M-V is off by a mean of 0.31 Å³ (3.6%), which passes the limit of 6% that was set beforehand, as do its trends. It had no case like this one, so this counts as unchecked."], "vertical_ionisation_energy_eV": {"ωB97M-V": 7.32, "PBE0-D3(BJ)": 7.52, "r²SCAN-D4": 7.53, "B2GP-PLYP-D3(BJ)": 7.41, "CCSD(T)": 7.43}, "Hartree–Fock_orbitals_[binding_eV,kinetic_eV,electrons]": [[8.0, 16.7, 1, "moved to the ionisation energy"], [11.5, 24.3, 1], [12.6, 26.6, 1], [13.3, 55.2, 2], [13.9, 54.3, 1], [14.5, 47.1, 1], [14.7, 25.3, 3], [14.9, 30.7, 1], [18.3, 48.2, 2], [25.0, 32.1, 2], [35.2, 72.1, 2], [304.6, 435.9, 2], [558.6, 794.4, 2]], "BEB_cross_section_Å²": {"8 eV": 0.139, "10 eV": 0.547, "12 eV": 0.914, "15 eV": 1.7, "20 eV": 3.52, "30 eV": 5.92, "50 eV": 7.71, "70 eV": 8.0, "100 eV": 7.67, "200 eV": 5.99, "500 eV": 3.48, "1000 eV": 2.1}, "its_peak": {"eV": 69, "Å²": 8.0}, "BEB_rate_coefficient_for_Maxwellian_electrons_m³_per_s": {"kT = 2 eV": {"value": 5.8e-16, "with_the_methods'_highest_and_lowest_ionisation_energies": [5.1e-16, 5.8e-16]}, "kT = 3 eV": {"value": 3e-15, "with_the_methods'_highest_and_lowest_ionisation_energies": [2.8e-15, 3e-15]}, "kT = 5 eV": {"value": 1.5e-14, "with_the_methods'_highest_and_lowest_ionisation_energies": [1.4e-14, 1.5e-14]}, "kT = 10 eV": {"value": 6.3e-14, "with_the_methods'_highest_and_lowest_ionisation_energies": [6.2e-14, 6.3e-14]}}, "on_G₀W₀'s_levels": {"G₀W₀_levels_[binding_eV,kinetic_eV,electrons,make-up]": [[7.7, 19.0, 1, "36% Al 3p, 36% Al 3s"], [11.1, 28.3, 1, "61% C 2p"], [11.8, 32.5, 1, "54% C 2p, 23% O 2p"], [12.0, 55.8, 2, "92% O 2p"], [12.6, 51.7, 1, "78% O 2p"], [13.1, 47.3, 1, "66% O 2p"], [14.1, 25.7, 4, "58% C 2p, 36% H 1s"], [17.1, 48.6, 2, "71% O 2p"], [22.1, 32.9, 2, "52% C 2s, 38% H 1s"], [30.3, 72.7, 2, "74% O 2s"], [278.8, 435.5, 2, "99% C 1s", "DFT's"], [522.3, 793.9, 2, "100% O 1s", "DFT's"]], "BEB_cross_section_Å²": {"8 eV": 0.0463, "10 eV": 0.386, "12 eV": 0.741, "15 eV": 1.8, "20 eV": 3.8, "30 eV": 6.4, "50 eV": 8.34, "70 eV": 8.64, "100 eV": 8.28, "200 eV": 6.45, "500 eV": 3.74, "1000 eV": 2.26}, "its_peak": {"eV": 68, "Å²": 8.64}, "BEB_rate_coefficient_for_Maxwellian_electrons_m³_per_s": {"kT = 2 eV": 4.7e-16, "kT = 3 eV": 2.8e-15, "kT = 5 eV": 1.5e-14, "kT = 10 eV": 6.7e-14}, "agreement": "Its first level, at 7.72 eV, is 5% above ωB97M-V's vertical ionisation energy. Its peak is 8% above that on Hartree–Fock's levels, and its rate at kT = 3 eV is 8% below theirs."}, "in_ωB97M-V": {"dipole_moment_D": 1.0, "mean_polarisability_Å³": 8.73}, "atoms_in_ωB97X-D3(BJ)_Å": "Al 0.000 0.000 0.000; C -0.089 -0.600 -1.870; H -1.138 -0.744 -2.150; H 0.416 -1.567 -1.961; H 0.373 0.098 -2.570; O -0.913 -0.942 1.098; H -0.957 -0.777 2.040", "run_times": ["ωB97X-D3(BJ) relaxations of a neutral species, with its vibrations, and its single points in four functionals and with spin–orbit coupling, and its ions at that structure, its Hartree–Fock orbitals and its dipole in small fields, in PySCF (7 atoms): 186 s on 4 vCPUs (AMD EPYC).", "ωB97X-D3(BJ) single points of a neutral and its cation, with the neutral's Hartree–Fock orbitals and G0W0 levels, in PySCF (7 atoms): 31 s on 4 vCPUs (Intel Xeon)."]}